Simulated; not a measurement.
{"formula": "MgO", "space_group": "Fm-3m", "property": "point defect", "of": {"defect": "Zr on Mg's site"}, "method": {"name": "r²SCAN supercell at one k-point, searched from several starting structures in PBEsol, corrected for its size, and set against HSE06's band edges, with the energies of the states that are stable or nearly so from a larger supercell of 160 atoms", "program": "VASP 6.6.1, with our DFT code for the band edges and the permittivity, and pydefect 0.10.1 for the correction", "known_error": "Twenty-nine levels of Ti to Cu, nearly all in tetrahedral semiconductors, were 0.2 eV from measured ones on average, but both in gaps of over 3.5 eV were 0.8 too high; formation energies were 0.5 eV off for Schottky and Frenkel pairs, nearly all in halides, and a like calculation of neutral oxygen vacancies was 0.8 eV off; those tests had no larger supercell and no 4d or 5d guest."}, "notes": ["Where Zr has a partly filled d or f shell, its levels are less sure, since r²SCAN misplaces such a shell.", "Each charge's spin was chosen at a k-point that splits degenerate levels, and in PBEsol unless another came close there, so a higher one may be the true one. Only the nearest neighbours are listed, so longer bonds may be left out. HSE06 often makes so wide a gap too narrow, by a few tenths of an eV or, in the widest, by over 2 eV, so levels may lie further from one edge or both than is given, and one just inside the true gap may be missed. The edges' error also passes into the formation energies of charged states, and of those with a shallow or localised carrier.", "The remaining notes are on the crystal's structure and ground state.", "The gap in r²SCAN is typically 20 to 30% too narrow, by our tests."], "caution": "Some of these results are doubtful; see the notes after them.", "values": {"host_band_gap_eV": 6.54, "stable_charges": [2, 1, 0], "transition_levels": [{"charges": "+2/+1", "above_valence_band_eV": 4.95, "below_conduction_band_eV": 1.59}, {"charges": "+1/0", "above_valence_band_eV": 5.89, "below_conduction_band_eV": 0.65}], "formation_energy_with_fermi_level_at_valence_band_top_eV": {"+2": -6.89, "+1": -1.94, "0": 3.95, "-1": 10.7}, "formation_energy_with_fermi_level_in_mid_gap_eV": -0.35, "growth_for_these_energies": {"favours_the_defect": "most", "chemical_potentials_from_elements_at_0_K_eV": {"Zr": -0.14, "Mg": -0.28}, "in_equilibrium_with": ["solid ZrO (structure by analogy)"]}, "unpaired_electrons": {"+2": 0, "+1": 1, "0": 2}, "capture_of_a_carrier": {"charge_before": 1, "captures": "hole", "zero_phonon_line_eV": 4.95, "relaxation_energy_eV": 1.28, "mean_phonon_energy_meV": 80, "huang_rhys_factor": 16.0, "classical_barrier_to_nonradiative_capture_eV": 2.63, "emission_peak_if_radiative_eV": 3.67, "emission_width_at_300_K_eV": 0.79}}, "structure": {"cell": {"a": 4.204}, "sites": [["Mg", "4a", 0, 0, 0], ["O", "4b", 0.5, 0.5, 0.5]], "relaxed_in": "r²SCAN", "starting_structure": "a measured one from the Crystallography Open Database"}, "ground_state": {"method": "r²SCAN", "program": "our DFT code", "energy_above_hull_meV_per_atom": 0, "magnetic_order": "none"}, "notes_on_the_results": {"notes": ["Charges from +2 to −2 were calculated, in a supercell of 78 atoms whose images lie 9.9 Å apart. There, at one mean-value k-point, away from Γ, VASP relaxed 18 defect structures with PBEsol, and then, with r²SCAN, the best at each charge that the defect held. A relaxation stops, often at its first step in the second functional, once it is predicted to gain under 4 meV more in the first or 8 meV in the second, and that gain is counted. One that runs out of steps may have up to 50 meV left. The size correction (after Kumagai and Oba) uses a static permittivity of 9.8.", "Aligned by the mean electrostatic potential, HSE06's valence-band top lies 0.84 eV below r²SCAN's, and its conduction-band bottom 0.04 eV above r²SCAN's, whose gap is 5.66 eV with the supercell's settings. Unless it is said below, a deep level stays put while those edges move, so its depth changes by that edge's shift.", "With r²SCAN, VASP also relaxed the states that are stable or nearly so in a larger supercell, of 160 atoms whose images lie 12.6 Å apart, and corrected them likewise. That changed their energies by −0.09 eV at +2, −0.04 eV at +1, −0.02 eV at 0 and −0.03 eV at −1. The results include those changes, while the structures, the relaxation that follows a capture and any other state's energy are the first cell's. Counting from the valence-band top, the first cell alone gave (+2/+1) at 4.90 eV; (+1/0) at 5.87 eV.", "No negative state was found to be stable in the gap (though the crossing (0/−1) lies only 0.20 eV inside the conduction band).", "At a charge of +2, it has 6 O at 2.09 Å, where Mg had 6 O at 2.10 Å. At a charge of +1, with one unpaired electron and 85% of the atoms' spin on one Zr, it has 6 O at 2.12 to 2.20 Å, where Mg had 6 O at 2.10 Å. At a charge of 0, with two unpaired electrons and 87% of the atoms' spin on one Zr, it has 6 O at 2.23 to 2.29 Å, where Mg had 6 O at 2.10 Å.", "At a charge of +1 the defect can capture a hole from the valence-band top, which frees 4.95 eV. The atoms then move, by 1.1 amu^½ Å in mass-weighted distance, and give 1.28 eV to phonons, so the emission peaks at 3.67 eV. Of that relaxation, 0.47 eV is the correction for the cell's size, mostly for the ions' polarisation beyond it. The motion and its forces are only those within the cell. By the forces that set off that motion, the phonons' mean energy is 80 meV, and so the Huang–Rhys factor is 16. That makes the band 0.75 eV wide at half its height in the cold, and 0.79 eV at 300 K. The two states' parabolas cross 2.6 eV up, which is the classical barrier to capture without light. Any error in HSE06's gap passes into these energies. Stiff modes rule the phonons' mean energy, so the Huang–Rhys factor is a lower bound. This isn't the light of a transition within Zr's own d or f shells, which wasn't calculated. The hole is taken from its band's edge, though by this method it first traps itself in this crystal, by 0.33 eV, which would lower the zero-phonon line by as much. In our tests in GaN, this method's emission peaks were 0.15 to 0.9 eV too low.", "With the Fermi level at the valence-band top, the formation energy is 19.58 eV at a charge of −2. By these runs that charge is never stable, and in a larger cell the defect may not keep it.", "O₂ is taken as no richer than at 1000 K and 1 bar, and all else is at 0 K. With the Fermi level less than 3.45 eV above the valence-band top its energy is below zero, so it would form until it had pushed the Fermi level back.", "The functionals r²SCAN and HSE06 agree that this defect can turn positive (a donor level), and that it is stable at a charge of +2, +1 and 0. A level counts here however deep it is, and needn't dope the crystal. Of the levels that can be compared, (+2/+1) differs most: r²SCAN and HSE06 put it 76% and 75% of the way up their gaps, and differ by 1% of the gap. These results aren't independent: the hybrid starts from r²SCAN's structures and spins and tries no other charge, and r²SCAN takes HSE06's band edges. The defect wasn't calculated in DD-RSH-CAM.", "Across a series of dopants on Mg's site in this crystal, r²SCAN and HSE06 mostly agree on the trend of the levels that both give as values. Among 6 dopants, 26 pairs of those levels have the same charges and lie at least 5% of the gap apart in some functional, and both put 25 of these pairs in the same order. That leaves out any level that one of them doesn't settle, on which they may agree less. On whether a dopant can turn positive, negative, both or neither anywhere in the gap, they agree for 7 of the 9 whose stable charges both give. DD-RSH-CAM has too few of those levels to be compared.", "The remaining notes are on the crystal's structure and ground state.", "Learned potentials relaxed some other structures of this formula and put them higher, and DFT didn't calculate them, so one may still be lower."]}, "run_times": {"this_property": ["Our DFT code, r²SCAN single point (2 atoms, 8×8×8 k-mesh): 4 s on 4 vCPUs (Intel Xeon).", "Our DFT code, HSE06 single point (2 atoms, 7×7×7 k-mesh): 2 s on 16 vCPUs (Intel Xeon).", "Our DFT code, r²SCAN single point with band energies (2 atoms, 10×10×10 k-mesh, bands at 4 k-points): 6 s on 4 vCPUs (Intel Xeon).", "Our DFT code, r²SCAN DFPT Γ-point phonons, permittivity and Born charges with their ground state (2 atoms, 8×8×8 k-mesh, further k-points of its own for the field's response): 7 s on 4 vCPUs (Intel Xeon).", "pydefect, finite-size charge corrections, 23 runs: 2 to 4 s each on 4 vCPUs (AMD EPYC), summing to 64 s.", "Its runs, timed or not, include those on the perfect crystal, and any on an element, but not those behind its hull of competing phases."]}}